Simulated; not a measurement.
{"material": "amorphous Ti₆₅Ga₁₃La₁₂Hf₁₀ oxide", "nominal_atomic_percent": {"Ga": 4.52, "Hf": 3.48, "La": 4.17, "O": 65.22, "Ti": 22.61}, "how_its_cells_were_made": "The learned potential PET-MAD-S 1.6 cooled 6 melts of about 102 atoms (starting temperature 3000 to 3400 K) at 66 to 74 K/ps, with its pressure corrected to DFT's, to 45% of their starting temperature, and then to 300 K in a few ps. VASP, in r²SCAN+rVV10 without spin, then relaxed each glass's atoms and volume at 0 K. Springs kept the hot anions from pairing. So fast a quench leaves more disorder than a real glass has, and the composition may really crystallise or unmix.", "cell": "Number 6 of 6. One cell's values scatter about the glass's.", "atoms_in_the_cell": {"Ga": 5, "Hf": 3, "La": 5, "O": 67, "Ti": 23}, "structure": {"method": "A learned potential's quench, last relaxed in r²SCAN+rVV10 by our DFT code.", "cubic_cell_side_angstrom": 10.776, "positions_angstrom": {"Ga": [[9.69, 9.34, 6.11], [7.43, 10.69, 9.69], [3.44, 3.34, 3.64], [0.26, 5.13, 6.79], [3.43, 9.22, 6.49]], "Hf": [[1.11, 2.52, 5.59], [4.54, 9.34, 3.56], [8.72, 1.07, 3.79]], "La": [[5.45, 1.58, 1.28], [9.08, 2.43, 0.49], [1.45, 0.45, 8.75], [6.84, 6.92, 4.63], [8.03, 7.58, 8.64]], "O": [[1.74, 6.85, 9.45], [2.47, 6.24, 3.81], [3.71, 10.55, 5.04], [8.12, 8.33, 6.32], [6.42, 3.53, 7.17], [2.52, 8.89, 3.0], [1.33, 3.81, 7.46], [9.94, 6.69, 0.28], [1.9, 9.15, 7.52], [3.25, 7.88, 5.33], [4.05, 10.44, 1.88], [3.05, 7.59, 0.71], [3.61, 5.25, 7.49], [2.22, 5.36, 1.42], [9.19, 8.99, 2.0], [8.85, 10.76, 7.16], [8.04, 5.28, 10.04], [4.22, 10.43, 7.6], [4.17, 2.42, 7.82], [3.19, 4.7, 9.92], [6.97, 3.64, 1.19], [4.93, 7.42, 3.13], [7.1, 6.18, 6.97], [0.79, 8.85, 0.17], [0.5, 7.23, 2.38], [2.14, 2.0, 3.81], [1.37, 6.55, 6.44], [4.63, 2.5, 4.94], [5.97, 9.06, 10.67], [9.78, 0.7, 2.07], [10.09, 6.04, 8.07], [8.59, 9.34, 10.36], [3.19, 10.12, 10.16], [0.21, 8.75, 4.96], [2.35, 1.35, 6.59], [0.51, 4.72, 10.59], [5.61, 5.86, 9.13], [9.57, 3.35, 8.81], [9.11, 3.13, 2.92], [7.76, 1.59, 8.87], [0.67, 2.73, 1.45], [2.51, 4.13, 5.15], [4.55, 4.7, 3.09], [5.63, 3.33, 9.92], [10.22, 8.62, 7.91], [6.8, 1.76, 3.61], [8.33, 10.25, 4.82], [3.38, 2.88, 1.65], [7.51, 0.62, 0.71], [10.4, 4.16, 5.4], [2.19, 2.48, 9.76], [8.43, 2.26, 5.61], [4.2, 7.96, 8.77], [7.19, 4.38, 4.66], [10.67, 1.37, 4.37], [6.16, 1.02, 6.41], [5.78, 9.05, 5.34], [7.48, 7.24, 1.6], [4.95, 5.93, 0.69], [9.01, 6.06, 3.54], [10.32, 0.59, 10.18], [4.99, 5.78, 5.59], [6.7, 9.6, 8.21], [1.32, 0.0, 1.54], [6.39, 9.71, 2.7], [10.74, 1.65, 7.14], [5.51, 0.7, 9.67]], "Ti": [[7.03, 9.95, 6.32], [6.39, 4.86, 0.04], [3.85, 6.13, 2.34], [2.89, 3.69, 8.4], [5.67, 5.23, 7.33], [4.8, 9.63, 9.29], [5.9, 2.22, 8.58], [1.11, 6.64, 0.53], [0.82, 1.37, 2.62], [7.27, 9.06, 1.28], [4.15, 1.14, 6.21], [10.25, 10.02, 0.63], [9.01, 1.8, 7.37], [0.97, 7.67, 7.97], [2.63, 9.49, 1.04], [8.96, 4.33, 4.17], [2.12, 3.61, 0.52], [1.45, 7.82, 3.96], [3.89, 6.51, 9.9], [6.52, 2.67, 5.19], [9.34, 7.15, 1.96], [9.81, 4.94, 9.53], [3.16, 5.88, 5.64]]}}, "density": {"method": "The volume that VASP's r²SCAN+rVV10 gave after the learned potential's quench.", "known_error": "It was 4% from the measured density (root mean square) in 45 oxide glasses and dense films.", "g_per_cm3": 4.98}, "thermal_conductivity": {"method": "Calculated by the harmonic theory of Allen and Feldman, in r²SCAN+rVV10 without spin, by our plane-wave PAW DFT code. That relaxed the cell's atoms again at its volume, to 0.003 eV/Å, and found its force constants by perturbation theory, at 500 eV and Γ. They were interpolated to 4×4×4 wavevectors, with the long-ranged forces of the Born charges. A mode's diffusivity sums its couplings to the others by the heat flux, and we gave that sum's delta function a Gaussian's standard deviation of 1.1 meV, which is four spacings of the lower half of the modes. The modes have Bose–Einstein statistics, and the structure is frozen at every temperature. Anharmonicity, the long free paths of sound waves, any electrons' heat and a film's interfaces are left out.", "known_error": "It usually reads low, and it failed its check on films. For about 55 bulk oxide glasses at room temperature, it gave a median 0.8 of the measured value, and 0.65 to 1.1 for eight in ten. About a quarter of those were measured as diffusivities, which we multiplied by our own heat capacities. For 19 oxide and nitride films the median was 0.8 too, but that range was 0.5 to 1.6, and it predicted the changes between one laboratory's films no better than assuming none. In–Zn and In–Ga–Zn oxides read 0.45 to 0.75, and no oxide of Hf or Zr could be checked. Other temperatures are nearly unchecked, and the cold values can be much lower still, as Si₃N₄'s was at 100 K.", "at_300_k_w_per_m_k": 1.0, "along_x_y_and_z_at_300_k_w_per_m_k": [1.04, 0.995, 0.979], "by_temperature_w_per_m_k": {"100 K": 0.457, "150 K": 0.664, "200 K": 0.816, "250 K": 0.925, "300 K": 1.0, "400 K": 1.1, "500 K": 1.16, "600 K": 1.19}}, "dielectric_response": {"method": "Perturbation theory in r²SCAN+rVV10 by our DFT code, on a shifted 2×2×2 mesh, with the ions' part from the harmonic modes at Γ. One soft mode can dominate that part in a cell.", "known_error": "These weren't themselves checked against measurements. In 356 oxide cells both constants were a median 2% above those of a method in VASP, whose static constant erred by about 25% against measured oxides. That one was 1.6 to 1.8 times too high for five of nine films with much La or Zr, and only 0.4 to 0.6 of the four highest measured constants, those of Nb₂O₅, SrTa₂O₆, LaLuO₃ and a bismuth borate.", "electronic_dielectric_constant": 4.95, "static_dielectric_constant": 25.3, "mean_born_charges_e": {"Ga": 3.28, "Hf": 5.36, "La": 4.47, "O": -2.54, "Ti": 5.01}}, "run_times": ["r²SCAN+rVV10 relaxation, perturbation theory with a field and Allen–Feldman sums in our DFT code (103 atoms): 740 s on 16 vCPUs (AMD EPYC)."]}